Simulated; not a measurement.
{"formula": "KCeON", "space_group": "R3m", "property": "band gap", "method": {"name": "HSE06, without phonons or spin–orbit coupling, but for the values that name the coupling", "program": "dft", "known_error": "In our three tests on gaps that end in an empty f level, HSE06 without spin–orbit coupling lay 0 to 1.1 eV above the measured optical gap."}, "notes": ["The change that spin–orbit coupling makes to the gap is from HSE06 made self-consistent with it.", "Coordinates of k are in the reciprocal axes of the conventional cell."], "values": {"band_gap_eV": 3.21, "gap_type": "indirect, but nearly direct", "valence_top_at": "zone-boundary point k = (0, 0.5, 1)", "conduction_bottom_at": "Γ", "least_direct_gap_eV": 3.23, "least_direct_gap_at": "zone-boundary point k = (0, 0.5, 1)", "band_gap_with_spin_orbit_eV": 3.09, "gap_type_with_spin_orbit": "direct", "conduction_bottom_with_spin_orbit_at": "near k = (0.03, 0.48, 1)", "least_direct_gap_with_spin_orbit_eV": 3.09}, "structure": {"cell": {"a": 3.583, "c": 19.225}, "sites": [["K", "3a", 0, 0, 0], ["Ce", "3a", 0, 0, 0.171], ["O", "3a", 0, 0, 0.775], ["N", "3a", 0, 0, 0.5582]], "relaxed_in": "r²SCAN", "starting_structure": "a calculated one from the Alexandria database"}, "ground_state": {"method": "r²SCAN", "program": "dft", "energy_above_hull_meV_per_atom": 33, "band_gap_eV": 1.78, "magnetic_order": "none"}, "run_times": {"this_property": ["HSE06 single point with band energies (4 atoms, 196 k-points, bands at 5 k-points): 38 s on 16 vCPUs (Intel Xeon).", "r²SCAN+SOC single point with band energies (4 atoms, 100 k-points, with a search for the band edges over many further k-points): 25 s on 4 vCPUs (AMD EPYC).", "HSE06+SOC single point with band energies (4 atoms, 196 k-points, bands at 3 k-points): 2.8 min on 16 vCPUs (Intel Xeon).", "Together these used 57 vCPU-minutes."]}}